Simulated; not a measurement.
{"formula": "CrGa2Al8", "space_group": "C2/m", "property": "Bader charges", "method": {"name": "r²SCAN, with Bader's analysis of the density", "program": "our DFT code", "known_error": "In our tests on over 100 crystals, our DFT code's and VASP's mean charges of an element differed by 0.01 e in the median, and by about 0.3 e at most, in perchlorates, where our DFT code's match a calculation with all the electrons."}, "notes": ["Sites are numbered by element in the order of the structure's list, and are given only where an element's atoms differ by 0.05 e or more.", "A Bader charge is not an oxidation state: in a salt it's usually smaller, and in an alloy it also counts how the atoms share the space.", "Our own script averages the atoms' charges, and gives any maximum of the density on a bond between two like atoms of a non-metal or metalloid to those atoms.", "Electrons between the atoms, as in an electride, count as an atom's unless the density has a maximum there.", "The remaining notes are on the crystal's structure and ground state.", "r²SCAN puts the magnetic metals Cr, Fe and Co too low in energy beside many of their compounds, so one that has been made can seem unstable, most of all where that element is among its competing phases.", "r²SCAN can give a metal moments that are too large, or that the real one lacks, and can choose the wrong order."], "values": {"mean_charges_e": {"Cr": -0.13, "Ga": -0.79, "Al": 0.21}, "charges_of_unlike_sites_e": {"Al1": 0.21, "Al2": 0.13, "Al3": 0.24, "Al4": 0.26}, "mean_basin_volumes_Å3": {"Cr": 15.3, "Ga": 19.6, "Al": 14.8}}, "structure": {"cell": {"a": 14.168, "b": 3.958, "c": 6.337, "beta": 103.39}, "sites": [["Cr", "2a", 0, 0, 0], ["Ga", "4i", 0.2816, 0, 0.3793], ["Al", "4i", 0.0897, 0, 0.432], ["Al", "4i", 0.1783, 0, 0.9001], ["Al", "4i", 0.3662, 0, 0.8357], ["Al", "4i", 0.4583, 0, 0.2742]], "relaxed_in": "r²SCAN", "starting_structure": "a calculated one from the Alexandria database"}, "ground_state": {"method": "r²SCAN", "program": "our DFT code", "energy_above_hull_meV_per_atom": 60, "magnetic_order": "antiferromagnetic"}, "run_times": {"this_property": ["Our DFT code, r²SCAN single point with Bader charges (22 atoms, 280 k-points, spin-polarised): 38 s on 16 vCPUs (AMD EPYC)."]}}